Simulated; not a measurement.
{"formula": "SrO", "space_group": "P6_3/mmc", "property": "relaxed structure and formation energy", "method": {"name": "r²SCAN", "program": "dft", "known_error": "On oxides and halides in our tests, it missed measured formation enthalpies by 0.07 eV per atom and volumes by 1% on average. Its competing phases and elements may have used any of our builds. Put on one zero, their energies agreed within 0.13 meV per atom in nine of ten, but about one magnetic run in fifty ended in another state."}, "notes": ["A learned potential took the relaxation's first steps, and DFT finished it. No distortion of lower symmetry was looked for, except any that an order of spins or orbitals brings, so the crystal may be unstable against one.", "The hull is built from a list of measured and predicted phases of these elements, in the same method. Most of those were relaxed by a learned potential and then loosely by DFT, which in a few left the potential's cell as it was.", "A label such as Sr1 counts that element's sites, in the structure's order.", "The formation energy is relative to fcc Sr (ferromagnetic in r²SCAN, unlike the real metal; the moments lower that metal by about 8 meV per Sr atom) and O₂ molecules.", "The gap in r²SCAN is typically 20 to 30% too narrow, by our tests."], "structure": {"cell": {"a": 3.609, "c": 48.526}, "sites": [["Sr", "2a", 0, 0, 0], ["Sr", "2c", "1/3", "2/3", 0.25], ["Sr", "4e", 0, 0, 0.1254], ["Sr", "4f", "1/3", "2/3", 0.0627], ["Sr", "4f", "1/3", "2/3", 0.6873], ["O", "4e", 0, 0, 0.2181], ["O", "4f", "1/3", "2/3", 0.1564], ["O", "4f", "1/3", "2/3", 0.5309], ["O", "4f", "1/3", "2/3", 0.5946]], "relaxed_in": "r²SCAN", "before_relaxation": {"source": "a guess, made by putting other elements into another crystal's structure, and relaxing or resizing it with learned potentials", "space_group": "Cmcm", "cell": {"a": 3.615, "b": 6.26, "c": 48.505}, "sites": [["Sr", "4a", 0, 0, 0], ["Sr", "4c", 0, 0.3261, 0.25], ["Sr", "8f", 0, 0.0061, 0.6254], ["Sr", "8f", 0, 0.3301, 0.0627], ["Sr", "8f", 0, 0.3408, 0.6872], ["O", "8f", 0, 0.0073, 0.7181], ["O", "8f", 0, 0.3264, 0.1563], ["O", "8f", 0, 0.3347, 0.5308], ["O", "8f", 0, 0.3384, 0.5946]]}}, "values": {"formation_energy_eV_per_atom": -2.939, "energy_above_hull_meV_per_atom": 37, "cohesive_energy_eV_per_atom": 5.26, "band_gap_eV": 3.7, "gap_is_direct": false, "least_direct_gap_eV": 3.83, "density_g_per_cm3": 5.03, "volume_Å3_per_atom": 17.1, "magnetic_order": "none", "dimensions_of_bonding": 3, "is_polar": false, "nearest_neighbours_Å": {"Sr–O": 2.57}, "neighbours": {"Sr1, Sr3 and Sr5": "6 O at 2.57 Å [SrO₆ octahedron]", "Sr2 and Sr4": "6 O at 2.59 Å [SrO₆ trigonal prism]", "O1, O2, O3 and O4": "6 Sr at 2.57 to 2.59 Å"}, "shortest_distances_of_other_pairs_Å": {"Sr–Sr": 3.61}, "lowest_mixture_of_other_formulas": [{"formula": "Sr3O2(O2)", "space_group": "Pnma", "share_of_atoms": 0.875, "formation_energy_eV_per_atom": -2.452, "structure_is_by_analogy": true}, {"formula": "Sr", "share_of_atoms": 0.125}], "energy_above_that_mixture_meV_per_atom": -793}, "measured": ["Measured on SrO (Fm-3m): band gap 5.8 eV.", "Measured on SrO (NaCl type, Fm-3m): band gap 6.0 eV (approximate).", "Measured on SrO (Fm-3m): band gap 5.7 eV.", "Measured on SrO (Fm-3m): cohesive energy 5.2 eV per atom (atomization enthalpy at 298 K, from measured heats, thermochemical cycle).", "Measured on SrO (Fm-3m): cohesive energy 5.205 eV per atom.", "Measured on SrO (Fm-3m): cohesive energy 5.19 eV per atom.", "Measured on SrO (Fm-3m): density 5.02 g/cm³.", "Measured on SrO (cubic, Fm-3m): density 5.1 g/cm³ (298 K).", "Measured on SrO (cubic, Fm-3m): density 5.05 g/cm³.", "Measured on SrO (Fm-3m): formation enthalpy -592 kJ/mol (298 K).", "Measured on SrO (Fm-3m): formation enthalpy -592 kJ/mol (298 K, Kubaschewski thermochemical tables).", "Measured on SrO (Fm-3m): formation enthalpy -592 kJ/mol, or -3.068 eV/atom (298 K, Kubaschewski thermochemical tables).", "Measured on SrO (NaCl structure, Fm-3m): smallest direct gap 5.79 eV (2 K, at X).", "Measured on SrO (Fm-3m): smallest direct gap 5.79 eV (at X, at an unstated temperature, by optical measurements, on a single crystal).", "Measured on SrO (Fm-3m): volume 17.19 Å³/atom (298 K, diffraction).", "Measured on SrO (Fm-3m): volume 17.01 Å³/atom (diffraction).", "Measured on SrO (Fm-3m): volume 17.18 Å³/atom (diffraction)."], "notes_on_the_results": {"notes": ["The crystal's relaxation began in space group Cmcm with 32 atoms in the primitive cell, and ended within 0.03 Å of the higher symmetry of space group P6_3/mmc.", "Through its 6 O, each Sr shares edges with 12 Sr, and corners with 6 Sr (Sr–O–Sr 179 to 180°).", "The crystal lies 37 meV per atom above another structure of this formula, a measured one (COD 7200689) in space group Fm-3m. That structure has a formation energy of −2.976 eV per atom and 17.2 Å³ per atom, and is listed with 2 atoms in its primitive cell. On its own mesh of k-points, that structure's gap is 3.8 eV in r²SCAN.", "No moments survive from a start with parallel spins.", "The band gap is indirect, from Γ to M. The least direct gap lies at M."]}, "run_times": {"relaxation_and_ground_state": ["The learned potential PET-MAD, first guess at the structure, which DFT may not use (32 atoms): 16 s on 4 vCPUs (AMD EPYC).", "r²SCAN single point (32 atoms, 49 k-points, spin-polarised): 22 s on 16 vCPUs (AMD EPYC).", "r²SCAN relaxation, 2 runs (32 atoms): 26 s (100 k-points, 2 steps) and 30 s (49 k-points, 6 steps) on 16 vCPUs (AMD EPYC).", "r²SCAN single point with band energies, 2 runs (32 atoms, 49 k-points): 18 s (bands at 17 k-points) and 32 s (bands at 53 k-points) on 16 vCPUs (AMD EPYC).", "Together these used 35 vCPU-minutes."]}}